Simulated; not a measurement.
{"formula": "TiO2", "space_group": "I4_1/amd", "property": "point defect", "of": {"defect": "Sr on Ti's site"}, "method": {"name": "DD-RSH-CAM supercell at one k-point, with the atoms relaxed from where r²SCAN left them after a search in PBEsol, and corrected for its size, with r²SCAN's changes of energy in a larger supercell of 144 atoms", "program": "VASP 6.6.1, with our DFT code for the band gap and the permittivities, and pydefect 0.10.1 for the correction", "known_error": "This sort of defect wasn't checked systematically, but donors' levels deeper than 0.1 eV were 0.4 eV from measured ones on average, and anion vacancies' 0.2 eV; those tests had no larger supercell and no relaxation in the hybrid. This method failed a later check on impurities of many sorts, though it would have passed without the cases in Ge. It missed 6 of 24 measured levels, and we allowed at most a fifth. With each missed one put at a band edge, it was off by 19% of the gap on average, and a guess of mid-gap by 28%. That leaves out 82 more, which it hadn't settled or hadn't been run for. Of the 17 in hosts other than Ge it missed 3, and was off by 14%, against that guess's 25%."}, "notes": ["Charges from 0 to −2 were calculated, in a supercell of 72 atoms whose images lie 9.6 Å apart. There, at one mean-value k-point, away from Γ, VASP relaxed eleven defect structures with PBEsol, and then, with r²SCAN, the best at each charge that the defect held. A relaxation stops, often at its first step in the second functional, once it is predicted to gain under 4 meV more in the first or 8 meV in the second, and that gain is counted. One that runs out of steps may have up to 50 meV left. The size correction (after Kumagai and Oba) uses a static permittivity of 27 to 57 by axis.", "This Sr has no valence electron left to give once the defect's charge is −2, so at 0 the further holes are on the host's atoms. Only the nearest neighbours are listed, so longer bonds may be left out.", "The remaining notes are on the crystal's structure and ground state.", "The gap in r²SCAN is typically 20 to 30% too narrow, by our tests."], "caution": "Some of these results are doubtful; see the notes after them.", "structure": {"origin_choice": 2, "cell": {"a": 3.778, "c": 9.583}, "sites": [["Ti", "4a", 0, 0.75, 0.125], ["O", "8e", 0, 0.25, 0.0823]], "relaxed_in": "r²SCAN", "starting_structure": "a measured one from the Crystallography Open Database"}, "values": {"host_band_gap_eV": 4.64, "stable_charges": [0, -1, -2], "further_charges_may_be_stable": true, "transition_levels": [{"charges": "0/-1", "above_valence_band_eV": 2.07, "below_conduction_band_eV": 2.57}, {"charges": "-1/-2", "above_valence_band_eV": 2.18, "below_conduction_band_eV": 2.46}], "capture_of_a_carrier": {"charge_before": -1, "captures": "electron", "zero_phonon_line_eV": 2.46, "relaxation_energy_eV": 1.85, "mean_phonon_energy_meV": 53, "huang_rhys_factor": 35.3, "classical_barrier_to_nonradiative_capture_eV": 0.05, "emission_peak_if_radiative_eV": null, "emission_width_at_300_K_eV": null}}, "ground_state": {"method": "r²SCAN", "program": "our DFT code", "energy_above_hull_meV_per_atom": 0, "magnetic_order": "none"}, "notes_on_the_results": {"notes": ["VASP then relaxed the perfect cell and three of the defect's structures in DD-RSH-CAM, on the same lattice. The perfect cell's atoms moved by up to 0.02 Å, which gained 0.13 eV, and the defect's structures were given the same moves beforehand. The valence-band top is the perfect cell's highest level, moved by r²SCAN's step from its k-point to the true top. The gap of 4.64 eV is DD-RSH-CAM's by our DFT code on r²SCAN's structure, plus the 0.07 eV by which relaxing widened it at the cell's k-point. DD-RSH-CAM's share of exact exchange falls from 100% at short range to 17% at long range, which is the inverse of the crystal's electronic permittivity, and is half way between at 0.3 Å. Where a band edge is made of d levels whose shell isn't full, DD-RSH-CAM's gap can be far too wide: by 1 to 3 eV in the monoxides from MnO to NiO (Liu et al., 2020, J. Phys.: Condens. Matter 32, 015502). In our tests it is 0.7 eV too wide in TiO₂, whose shell is empty, and in LiCoO₂, whose cobalt has no moment, it is 6.5 eV where HSE06 gives 4.2.", "With r²SCAN, VASP also relaxed the states that are stable or nearly so in a larger supercell, of 144 atoms whose images lie 12.2 Å apart, and corrected them likewise. That changed their energies by −0.11 eV at 0, +0.02 eV at −1 and +0.07 eV at −2. DD-RSH-CAM wasn't run in that cell, and its energies at those charges are given the same changes.", "As the Fermi level rises through the gap, the defect's charge goes from 0 to −1, then −2. (0/−1) lies 2.07 eV above the valence-band top and 2.57 eV below the conduction-band bottom. (−1/−2) lies 2.18 eV above the valence-band top and 2.46 eV below the conduction-band bottom. No positive state was found to be stable in the gap.", "Counting from the valence-band top, the study from r²SCAN's energies, in HSE06's gap of 3.6 eV, has (0/−2) at 1.50 eV. That puts (0/−2) 2.14 eV below HSE06's conduction-band bottom.", "At a charge of −2, it has 6 O at 2.22 to 2.37 Å, where Ti had 6 O at 1.94 to 1.97 Å. At a charge of −1, with one unpaired electron and 80% of the atoms' spin on one O, it has 6 O at 2.23 to 2.42 Å, where Ti had 6 O at 1.94 to 1.97 Å. At a charge of 0, it has 6 O at 2.23 to 2.49 Å, where Ti had 6 O at 1.94 to 1.97 Å, and lies 0.5 Å off the site, and one O atom has moved 1.1 Å away from the defect's site, and two O have formed a bond of 1.44 Å.", "The defect's own relaxation in DD-RSH-CAM gained 0.13 eV at 0, 0.10 eV at −1 and 0.05 eV at −2.", "At a charge of −1 the defect can capture an electron from the conduction-band bottom, which frees 2.46 eV. The atoms then move, by 3.5 amu^½ Å in mass-weighted distance, and give 1.85 eV to phonons, so the emission peaks at 0.61 eV. Of that relaxation, 0.31 eV is the correction for the cell's size, mostly for the ions' polarisation beyond it. The motion and its forces are only those within the cell. By the forces that set off that motion, the phonons' mean energy is 53 meV, and so the Huang–Rhys factor is 35. That makes the band 0.74 eV wide at half its height in the cold, and 0.84 eV at 300 K. The two states' parabolas cross 0.05 eV up, which is the classical barrier to capture without light. Any error in DD-RSH-CAM's gap passes into these energies. Stiff modes rule the phonons' mean energy, so the Huang–Rhys factor is a lower bound. By these energies so much of what the capture frees goes to phonons that it would hardly give light, so its peak and width are only for information. This hybrid's light wasn't checked against measurement.", "No run was made at a positive charge, since the search stops where PBEsol shows no level of the defect's own for more holes, so such a state isn't ruled out.", "The charge −1 is stable by only 0.06 eV, which is within this method's error, so it may not be stable at all.", "The functionals r²SCAN, HSE06 and DD-RSH-CAM agree that this defect can turn negative (an acceptor level), but not on its charges: in r²SCAN and HSE06 it is stable at a charge of 0 and −2; in DD-RSH-CAM at 0, −1 and −2. A level counts here however deep it is, and needn't dope the crystal. Further charges may be stable in each. The one level that can be compared is (0/−2): r²SCAN and HSE06 put it 41% and 44% of the way up their gaps, and differ by 3% of the gap. These results aren't independent: each hybrid starts from r²SCAN's structures and spins and tries no other charge, and r²SCAN takes HSE06's band edges."]}, "run_times": {"this_property": ["Our DFT code, r²SCAN DFPT permittivity and Born charges with their ground state (6 atoms, 200 k-points, further k-points of its own for the field's response): 10 s on 4 vCPUs (AMD EPYC).", "Our DFT code, RPA@r²SCAN dielectric matrix at one q-point with its ground state (6 atoms, 9 k-points, 614 empty bands, 150 eV screening cutoff): 5 s on 4 vCPUs (AMD EPYC).", "Our DFT code, DD-RSH-CAM single point (6 atoms, 147 k-points): 11 s on 16 vCPUs (AMD EPYC).", "Our DFT code, DD-RSH-CAM's screened stand-in single point with band energies (6 atoms, 147 k-points, bands at 5 k-points): 33 s on 16 vCPUs (AMD EPYC).", "Our DFT code, r²SCAN single point (6 atoms, 147 k-points): 3 s on 4 vCPUs (AMD EPYC).", "Our DFT code, HSE06 single point with band energies (6 atoms, 147 k-points, bands at 5 k-points): 23 s on 16 vCPUs (AMD EPYC).", "Our DFT code, r²SCAN single point with band energies (6 atoms, 243 k-points, bands at 4 k-points): 7 s on 4 vCPUs (AMD EPYC).", "Our DFT code, r²SCAN DFPT Γ-point phonons, permittivity and Born charges with their ground state (6 atoms, 200 k-points, further k-points of its own for the field's response): 23 s on 4 vCPUs (Intel Xeon).", "pydefect, finite-size charge corrections, 15 runs: 2 to 3 s each on 4 vCPUs, summing to 33 s.", "Its runs, timed or not, include those on the perfect crystal, and the semilocal search for the defect's structures."]}}